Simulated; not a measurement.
{"formula": "CdGaSbSe", "space_group": "R3m", "property": "point defect", "of": {"defect": "Li on Cd's site"}, "method": {"name": "DD-RSH-CAM supercell at one k-point, with the atoms held where r²SCAN+rVV10 left them after a search in PBEsol, and corrected for its size", "program": "VASP 6.6.1, with our DFT code for the band gap and the permittivities, and pydefect 0.10.1 for the correction", "known_error": "Four deep acceptors' levels were 0.4 to 1.2 eV deeper than measured."}, "notes": ["Charges from +1 to −1 were calculated, in a supercell of 48 atoms whose images lie 11.4 Å apart. There, at one mean-value k-point, away from Γ, VASP relaxed eight defect structures with PBEsol, and then, with r²SCAN+rVV10, the best at each charge that the defect held. A relaxation stops, often at its first step in the second functional, once it is predicted to gain under 4 meV more in the first or 8 meV in the second, and that gain is counted. One that runs out of steps may have up to 50 meV left. The size correction (after Kumagai and Oba) uses a static permittivity of 12.5 to 12.9 by axis.", "Only the nearest neighbours are listed, so longer bonds may be left out.", "A shallow level's depth isn't the hybrid's own, since the model takes its mass and permittivity from the study in r²SCAN.", "The remaining notes are on the crystal's structure and ground state.", "Without spin–orbit coupling, a narrow gap in r²SCAN+rVV10 of a compound of Sb, Te, Hg or Tl can be too wide as well as too narrow.", "With spin–orbit coupling a gap in r²SCAN+rVV10 is usually too narrow, so it needn't be nearer the real one than the gap without."], "caution": "Some of these results are doubtful; see the notes after them.", "structure": {"cell": {"a": 4.305, "c": 21.238}, "sites": [["Cd", "3a", 0, 0, 0], ["Ga", "3a", 0, 0, 0.4956], ["Sb", "3a", 0, 0, 0.8692], ["Se", "3a", 0, 0, 0.3799]], "relaxed_in": "r²SCAN+rVV10", "starting_structure": "a guess, made by putting other elements into a structure that a learned potential had relaxed, and scaling its cell"}, "values": {"host_band_gap_eV": 1.14, "stable_charges": [0, -1], "transition_levels": [{"charges": "0/-1", "above_valence_band_eV": 0.03, "below_conduction_band_eV": 1.11, "kind": "shallow acceptor"}]}, "ground_state": {"method": "r²SCAN+rVV10", "program": "our DFT code", "energy_above_hull_meV_per_atom": 13, "magnetic_order": "none"}, "notes_on_the_results": {"notes": ["VASP then ran DD-RSH-CAM on two of the defect's structures and on the perfect cell, with the atoms held. Those are the states that were stable in r²SCAN or might become so, and the hybrid hasn't tested any other charge. The valence-band top is the perfect cell's highest level, moved by r²SCAN's step from its k-point to the true top, and the gap of 1.1 eV is DD-RSH-CAM's by our DFT code. These values leave out spin–orbit coupling, which narrows the ground state's gap by 0.20 eV. DD-RSH-CAM's share of exact exchange falls from 100% at short range to 10% at long range, which is the inverse of the crystal's electronic permittivity, and is half way between at 0.4 Å.", "As the Fermi level rises through the gap, the defect's charge goes from 0 to −1. (0/−1) is shallow: no deeper state of its hole was found, and a hydrogen-like model with a calculated band mass of 0.31 free-electron masses binds it by roughly 0.026 eV. No positive state was found to be stable in the gap.", "Counting from the valence-band top, the study from r²SCAN+rVV10's energies, in HSE06's gap of 1.0 eV, has (0/−1) shallow, about 0.026 eV from the valence-band top by a hydrogen-like model.", "At a charge of −1, it has 3 Se at 2.53 Å and 1 Sb at 2.80 Å, where Cd had 3 Se at 2.68 Å and 1 Sb at 2.78 Å.", "In DD-RSH-CAM some of the charge is in a band at a charge of 0, so that state is left out.", "These further numbers aren't settled. A state at a charge of 0 isn't counted, since some of the charge is in a band. If it is counted, then by DD-RSH-CAM's own states, at 0 and −1, (0/−1) lies 0.00 eV above the valence-band top. The energy of so spread a hole depends on the cell. At its one k-point, the perfect crystal's highest filled level lies 0.35 eV below the valence-band top, and the hole gains up to 0.16 eV by exchange with itself."]}, "run_times": {"this_property": ["Our DFT code, r²SCAN DFPT permittivity and Born charges with their ground state (4 atoms, 392 k-points, further k-points of its own for the field's response): 45 s on 16 vCPUs (AMD EPYC).", "Our DFT code, RPA@r²SCAN dielectric matrix at one q-point with its ground state (4 atoms, 4 k-points, 1,020 empty bands, 150 eV screening cutoff): 5 s on 16 vCPUs (AMD EPYC).", "Our DFT code, DD-RSH-CAM single point (4 atoms, 196 k-points): 53 s on 16 vCPUs (AMD EPYC).", "Our DFT code, DD-RSH-CAM's screened stand-in single point with band energies (4 atoms, 196 k-points, bands at 3 k-points): 56 s on 16 vCPUs (AMD EPYC).", "Our DFT code, r²SCAN single point, 2 runs (4 atoms): 6 s (108 k-points) and 8 s (392 k-points) on 4 vCPUs (AMD EPYC).", "Our DFT code, r²SCAN single point with band energies, 4 runs (4 atoms, 196 k-points): from 7 s (bands at 21 k-points) to 24 s (bands at 150 k-points) on 4 vCPUs (AMD EPYC), summing to 47 s.", "Our DFT code, HSE06 single point with band energies (4 atoms, 196 k-points, bands at 3 k-points): 65 s on 16 vCPUs (AMD EPYC).", "Our DFT code, r²SCAN single point with band energies (4 atoms, 196 k-points, bands at 4 k-points): 8 s on 4 vCPUs (AMD EPYC).", "Our DFT code, r²SCAN DFPT Γ-point phonons, permittivity and Born charges with their ground state (4 atoms, 392 k-points, further k-points of its own for the field's response): 49 s on 16 vCPUs (AMD EPYC).", "pydefect, finite-size charge corrections, 8 runs: 2 to 3 s each on 4 vCPUs, summing to 19 s.", "Its runs, timed or not, include those on the perfect crystal, and the semilocal search for the defect's structures."]}}